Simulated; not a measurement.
{"formula": "LaIr2Si2", "space_group": "I4/mmm", "property": "Bader charges", "method": {"name": "r²SCAN, with Bader's analysis of the density", "program": "our DFT code", "known_error": "In our tests on over 100 crystals, our DFT code's and VASP's mean charges of an element differed by 0.01 e in the median, and by about 0.3 e at most, in perchlorates, where our DFT code's match a calculation with all the electrons."}, "notes": ["A Bader charge is not an oxidation state: in a salt it's usually smaller, and in an alloy it also counts how the atoms share the space.", "Our own script averages the atoms' charges, and gives any maximum of the density on a bond between two like atoms of a non-metal or metalloid to those atoms.", "Electrons between the atoms, as in an electride, count as an atom's unless the density has a maximum there.", "The values leave out spin–orbit coupling."], "values": {"mean_charges_e": {"La": 1.58, "Ir": -1.47, "Si": 0.68}, "mean_basin_volumes_Å3": {"La": 19.8, "Ir": 21.4, "Si": 12.8}}, "structure": {"cell": {"a": 4.124, "c": 10.385}, "sites": [["La", "2a", 0, 0, 0], ["Ir", "4d", 0, 0.5, 0.25], ["Si", "4e", 0, 0, 0.3703]], "relaxed_in": "r²SCAN", "starting_structure": "a measured one from the Crystallography Open Database"}, "ground_state": {"method": "r²SCAN", "program": "our DFT code", "energy_above_hull_meV_per_atom": 0, "magnetic_order": "none"}, "run_times": {"this_property": ["Our DFT code, r²SCAN single point with Bader charges (5 atoms, 972 k-points): 14 s on 4 vCPUs (AMD EPYC)."]}}